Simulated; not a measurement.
{"formula": "Ca3(BO3)2", "space_group": "R-3c", "property": "refractive index and optical absorption", "method": {"name": "r²SCAN by independent particles, moved to HSE06's gap, without excitons, local fields, phonons or spin–orbit coupling", "program": "dft", "known_error": "In our tests on 54 crystals with direct gaps over 1.2 eV, it missed the refractive index measured below the gap by 3% on average, while Abbe numbers were about a quarter too high, and absorption near the edge was often only half the measured."}, "notes": ["The onsets share the error of HSE06's gap. In our tests on 19 crystals other than halides to which it gave over 6 eV, HSE06 missed the measured gap, mostly an edge of absorption, by 0.65 eV on average, and was usually too narrow.", "The remaining notes are on the crystal's structure and ground state.", "The gap in r²SCAN is typically 20 to 30% too narrow, by our tests."], "caution": "The crystal's structure or ground state is in some doubt; see the notes after the results.", "structure": {"cell": {"a": 8.624, "c": 11.775}, "sites": [["Ca", "18e", 0.3586, 0, 0.25], ["B", "12c", 0, 0, 0.1175], ["O", "36f", 0.0131, 0.1663, 0.3849]], "relaxed_in": "r²SCAN", "starting_structure": "a measured one from the Crystallography Open Database"}, "values": {"refractive_index_at_long_wavelengths": 1.71, "electronic_permittivity": 2.93, "refractive_index_at_589_nm": 1.73, "refractive_index_at_589_nm_by_polarisation": {"across c": 1.76, "along c": 1.66}, "birefringence_at_long_wavelengths": 0.091, "birefringence_at_589_nm": 0.095, "abbe_number": 63, "onset_of_direct_absorption_at_1_per_μm_eV": 7.52, "onset_above_band_gap_eV": 0.77, "onset_of_direct_absorption_at_10_per_μm_eV": 7.89, "direct_absorption_at_589_nm_per_μm": 0, "efficiency_of_an_ideal_solar_cell_0.5_μm_thick_by_direct_absorption_percent": 0.0}, "ground_state": {"method": "r²SCAN", "program": "dft", "energy_above_hull_meV_per_atom": 0, "magnetic_order": "none"}, "notes_on_the_results": {"notes": ["Every transition is moved up by 1.09 eV, which makes the least direct gap 6.77 eV, as in HSE06. That is also its band gap, to within 0.02 eV.", "The transition across r²SCAN's least direct gap, at Γ, is forbidden or nearly so: its Kane energy 2|p|²/m is under 0.01 eV. The first transition at that point whose mean Kane energy is 1 eV or more lies 0.76 eV higher.", "Direct absorption that is under 1 per μm, but can still matter in a thick piece, begins at the least direct gap of 6.77 eV.", "Some polarisation reaches 1 per μm at 7.48 eV, and at 7.76 eV all of them do, a spread of 0.28 eV. By axis, it is first reached at 7.48 eV across c and 7.76 eV along c.", "Up to 14 eV, the mean ε₂, smoothed, has peaks of 6.2 at 9.8 eV and 2.2 at 13.5 eV.", "The remaining notes are on the crystal's structure and ground state.", "Learned potentials relaxed some other structures of this formula and put them higher, and DFT didn't calculate them, so one may still be lower."]}, "run_times": {"this_property": ["HSE06 single point with band energies (22 atoms, 3×3×3 k-mesh, bands at 1 k-point): 20 s on 16 vCPUs (AMD EPYC).", "r²SCAN single point with independent-particle optics, 2 runs (22 atoms, 80 k-points): 12 s (1 k-point for the optics, 72 empty bands) and 3.6 min (93 empty bands) on 4 vCPUs (AMD EPYC).", "Together these used 21 vCPU-minutes."]}}